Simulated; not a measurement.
{"formula": "YPd15Bi4", "space_group": "P4/mmm", "property": "optical response and colour of a metal", "method": {"name": "r²SCAN", "program": "dft", "known_error": "In our tests on 21 metals, its reflectance near 633 nm missed the measured one by 4 percentage points in the median, but by 19 to 28 in copper, TiN and AuAl₂, and in an earlier test by 38 in VN."}, "notes": ["The spectrum is that of independent particles, without local fields or spin–orbit coupling. The free electrons' damping isn't calculated, but taken as 0.1 eV. The transitions between bands are smeared by 0.1 eV, and their lifetimes, which would smooth peaks and dips, are left out.", "A reflectance is a flat surface's at normal incidence, and the colour is that of its mirror reflection in daylight. They and ε are means over polarisations. The film is free-standing and has that mean ε, and the sunlight is AM1.5G. The sphere is far smaller than the wavelength, and a value for a range is a mean over photon energy.", "The lowest plasmon is taken as the first energy at which ε₁ rises through zero with an ε₂ under 2, or under 5 if that zero is sharp."], "values": {"unscreened_plasma_energy_of_free_electrons_eV": 3.12, "least_unscreened_plasma_energy_over_polarisations_eV": 2.01, "polarisation_of_plasmon_and_onset": "across c", "lowest_plasmon_eV": null, "interband_onset_eV": null, "reflectance_percent": {"450 nm": 60, "550 nm": 63, "633 nm": 65, "650 nm": 65}, "permittivity_at_633_nm": {"ε1": -5.2, "ε2": 34}, "interband_ε2": {"0.5 eV": 64, "0.75 eV": 41, "1 eV": 36, "1.25 eV": 27, "1.5 eV": 24, "2 eV": 32, "3 eV": 13, "5 eV": 8.1}, "plasmonic_quality_−ε1/ε2_at_633_nm": 0.15, "colour_CIELAB": {"L*": 83, "a*": 1, "b*": 2, "C*": 2}, "sunlight_absorbed_by_an_opaque_piece_percent": 40, "daylight_through_a_10_nm_film_percent": 16, "width_of_hyperbolic_range_eV": 0.0, "absorption_of_a_small_sphere_in_water_um2_per_um3": {"400 to 700 nm": 13, "700 to 1350 nm": 4.2}, "mean_interband_ε2_from_800_to_2500_nm": 37}, "structure": {"cell": {"a": 4.111, "c": 20.377}, "sites": [["Y", "1a", 0, 0, 0], ["Pd", "1c", 0.5, 0.5, 0], ["Pd", "2e", 0, 0.5, 0.5], ["Pd", "2h", 0.5, 0.5, 0.2021], ["Pd", "2h", 0.5, 0.5, 0.4], ["Pd", "4i", 0, 0.5, 0.1002], ["Pd", "4i", 0, 0.5, 0.2999], ["Bi", "2g", 0, 0, 0.1986], ["Bi", "2g", 0, 0, 0.3996]], "relaxed_in": "r²SCAN", "starting_structure": "a calculated one from the Alexandria database"}, "ground_state": {"method": "r²SCAN", "program": "dft", "energy_above_hull_meV_per_atom": 19, "magnetic_order": "none"}, "notes_on_the_results": {"notes": ["The free electrons' plasma energy is 3.12 eV (3.5 across c and 2.0 along c). The plasmon is given for light polarised across c, where the crystal conducts best. That polarisation's ε₁ first rises through zero at 0.88 eV, but with an ε₂ of 34 that is too damped to count as a plasmon. That polarisation has no plasmon up to 24 eV.", "Up to 8 eV, the mean ε₂ of the transitions between bands has a local peak of 41 at 1.8 eV. For light polarised across c, the ε₂ of the transitions between bands is already over 1 at 0.3 eV, the lowest energy that is looked at, so no onset is given.", "The absorption of a small sphere of it in water has no strong, clear peak between 0.5 and 5 eV, but rises to 61 μm² per μm³ by 5 eV. The sphere's plasmon needs ε₁ near −3.5 and a small ε₂.", "From 0.92 eV to 1.24 eV, ε₁ is negative for one polarisation and positive for another, and that is the widest of several such stretches. But to count as hyperbolic it has to be larger in size than ε₂ in both, and no such range is 0.05 eV wide. Within that stretch it comes nearest at 1.15 eV, where ε is 2.5 + 30i across c and −2.7 + 32i along c."]}, "run_times": {"this_property": ["r²SCAN single point with independent-particle optics (20 atoms, 256 k-points, 128-point k-mesh for the optics, 359 bands, k·p interpolation between the k-points): 3.9 min on 16 vCPUs (Intel Xeon)."]}}